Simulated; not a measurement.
{"material": "amorphous Si₇₂La₂₈ oxynitride with 69% N", "family": "silicate glasses and oxynitrides", "design": {"base": "Si", "second": "La", "second_percent": 28, "third": null, "third_percent": 0, "fourth": null, "fourth_percent": 0, "nitrogen": 69}, "nominal_atomic_percent": {"La": 11.75, "N": 40.04, "O": 17.99, "Si": 30.22}, "method": "One cell of this glass, which learned potentials quenched from the melt and DFT then relaxed. One cell's values scatter about the glass's. Springs kept the hot anions from pairing. So fast a quench leaves more disorder than a real glass has, and the composition may really crystallise or unmix. VASP then calculated the cells in r²SCAN+rVV10 at one k-point, without spin. A cell counts as relaxed if no force is over 0.15 eV/Å. A learned potential proposes how the ions follow a strain or a field, and directions in which it slides are pinned. That can leave one cell's modulus a fifth too high. The moduli are Voigt's averages, an upper bound. Neighbours are counted within 1.32 times the cation's usual distance to its three nearest anions, and their means are over the cations. The mean bond length averages each kind of bond's median. The formation energy is from the elements' crystals and molecules, whose runs had their own cutoff and k-meshes, with no correction. The electrons' responses are plain r²SCAN's. The spectrum is of independent electrons on a finer mesh, with the empty bands raised by HSE06's shift. Tauc's line is fitted where α is 30,000 to 200,000 per cm, and no gap is given where it ends well below the cells' lowest transitions. The index is at 633 nm, from ε∞ in a finite field, with that spectrum's dispersion.", "check_against_measurements": {"summary": "Against measurements on dense films and bulk glasses of oxides and oxynitrides, this method's mean error, and its root-mean-square error in a change, were: density 1% low and 5% (45 cases); Young's modulus 18% low and 21% (29 cases); index 1% high and 3% (34 cases); dielectric constant κ 3% low and 37% (76 cases); Tauc gap 13% low and 23% (31 cases, and 1 with no value). Over amorphous materials of all sorts, they were 1% high and 2% for 50 bond lengths, and 1% high and 13% for 53 coordination numbers. No formation energy or thermal conductivity was compared.", "properties": {"density": {"bar": "met", "least_change_taken_as_resolved": "12%"}, "Young's modulus": {"bar": "missed, with an error in a change of 21% (23% among films), against a bar of 11% and 64% for predicting no change", "least_change_taken_as_resolved": "26%"}, "refractive index": {"bar": "missed, with an error in a change of 4.1% among films, against a bar of 3.5% and 19% for predicting no change", "least_change_taken_as_resolved": "7%"}, "dielectric constant κ": {"bar": "missed, with an error in a change of 37% (45% among films), against a bar of 15% and 90% for predicting no change", "least_change_taken_as_resolved": "57%"}, "Tauc gap": {"bar": "missed, with an error in a change of 23%, against a bar of 9% and 39% for predicting no change", "least_change_taken_as_resolved": "26%"}, "mean bond length": {"bar": "missed, with an error in a change of 2.7% among films, against a bar of 2% and 22% for predicting no change", "least_change_taken_as_resolved": "4%"}, "mean coordination number": {"bar": "missed, with an error in a change of 13% (15% among films), against a bar of 10% and 69% for predicting no change", "least_change_taken_as_resolved": "17%"}}}, "atoms_in_the_cell": {"La": 12, "N": 40, "O": 18, "Si": 30}, "density_g_per_cm3": 4.165, "youngs_modulus_gpa": 122.801, "mean_coordination": 4.786, "mean_bond_length_angstrom": 2.093, "formation_energy_ev_per_atom": -1.866, "bulk_modulus_gpa": 89.371, "shear_modulus_gpa": 48.309, "failures": [], "structure_from_the_learned_potential": {"cubic_cell_side_angstrom": 11.059, "positions_angstrom": {"La": [[5.208, 10.757, 10.938], [0.596, 1.473, 10.789], [3.708, 8.818, 8.03], [1.939, 1.126, 5.833], [7.321, 5.113, 3.797], [1.244, 5.188, 0.106], [0.412, 3.508, 3.459], [7.306, 3.75, 8.335], [4.326, 9.458, 4.09], [6.589, 1.451, 5.362], [10.164, 10.425, 3.224], [1.351, 4.963, 7.157]], "N": [[3.661, 3.69, 10.676], [3.88, 7.13, 3.697], [7.939, 3.31, 2.039], [3.202, 6.355, 9.592], [9.502, 0.55, 11.005], [8.798, 7.203, 9.258], [2.608, 11.045, 0.813], [9.88, 10.26, 8.077], [4.983, 10.643, 8.703], [1.349, 10.531, 9.571], [10.443, 6.697, 0.898], [0.039, 8.464, 2.555], [6.219, 5.355, 6.739], [7.709, 9.727, 9.821], [8.798, 3.142, 10.214], [0.119, 3.325, 5.986], [7.609, 7.582, 5.882], [4.79, 7.728, 6.143], [6.039, 6.003, 2.016], [8.268, 2.93, 6.12], [0.88, 9.739, 6.162], [9.406, 6.528, 3.923], [10.426, 6.93, 6.631], [10.712, 5.654, 9.419], [5.956, 5.163, 10.139], [4.083, 4.186, 8.134], [0.518, 8.135, 8.438], [8.307, 5.441, 0.412], [8.268, 9.847, 1.713], [2.139, 7.237, 6.227], [6.866, 9.993, 4.357], [2.375, 2.813, 4.401], [3.811, 8.971, 10.434], [10.289, 9.171, 10.78], [5.189, 3.381, 5.063], [3.471, 5.096, 5.557], [10.199, 0.777, 5.638], [1.658, 8.211, 0.211], [3.829, 4.455, 2.623], [9.418, 9.197, 5.353]], "O": [[0.747, 5.671, 2.839], [5.812, 2.006, 7.544], [6.731, 7.577, 10.954], [1.535, 3.327, 9.174], [2.54, 2.383, 1.646], [5.502, 9.857, 2.124], [6.987, 1.431, 0.171], [3.544, 6.562, 1.086], [3.286, 1.643, 8.306], [2.756, 0.145, 3.595], [6.301, 7.8, 8.281], [5.201, 2.372, 1.593], [7.991, 1.096, 8.781], [10.543, 3.737, 1.051], [6.946, 0.93, 2.789], [0.584, 1.053, 2.341], [4.252, 0.329, 6.197], [7.455, 10.283, 6.952]], "Si": [[7.709, 9.297, 5.611], [2.221, 0.802, 2.227], [10.361, 10.313, 6.378], [3.143, 3.07, 9.086], [8.908, 3.856, 0.705], [0.112, 8.25, 0.853], [7.337, 8.044, 9.529], [6.215, 7.04, 6.757], [10.281, 6.975, 8.384], [4.678, 0.846, 7.728], [6.829, 2.129, 1.674], [9.497, 6.247, 10.573], [0.83, 8.126, 6.695], [8.221, 10.58, 8.392], [4.374, 5.108, 9.66], [2.287, 9.787, 10.813], [6.967, 10.277, 2.674], [3.174, 7.481, 10.866], [9.302, 7.386, 5.396], [3.681, 3.83, 4.29], [10.62, 6.794, 2.729], [3.534, 6.803, 5.343], [4.369, 6.122, 2.432], [0.002, 9.573, 9.219], [6.651, 5.979, 0.404], [8.864, 10.032, 0.138], [8.389, 1.563, 10.324], [9.818, 2.382, 6.055], [4.817, 4.434, 6.454], [3.883, 3.293, 1.324]]}}, "structure_relaxed_by_dft": {"cubic_cell_side_angstrom": 11.021, "positions_angstrom": {"La": [[5.153, 10.8, 10.893], [0.541, 1.525, 10.761], [3.731, 8.83, 7.973], [1.887, 1.136, 5.827], [7.26, 5.069, 3.959], [1.319, 5.192, 0.218], [0.311, 3.557, 3.504], [7.382, 3.781, 8.306], [4.235, 9.43, 4.051], [6.598, 1.423, 5.316], [10.063, 10.438, 3.165], [1.402, 4.97, 7.233]], "N": [[3.688, 3.721, 10.661], [3.904, 7.097, 3.674], [7.959, 3.26, 2.06], [3.22, 6.36, 9.527], [9.443, 0.502, 11.001], [8.768, 7.133, 9.206], [2.534, 0.002, 0.831], [9.815, 10.221, 8.022], [5.082, 10.624, 8.662], [1.319, 10.535, 9.531], [10.422, 6.659, 0.907], [0.012, 8.453, 2.549], [6.192, 5.294, 6.687], [7.662, 9.665, 9.77], [8.884, 3.094, 10.19], [0.172, 3.207, 6.199], [7.587, 7.505, 5.84], [4.789, 7.688, 6.117], [6.055, 5.896, 2.016], [8.249, 3.063, 5.935], [0.851, 9.75, 6.117], [9.408, 6.431, 3.918], [10.413, 6.897, 6.603], [10.744, 5.653, 9.396], [5.991, 5.122, 10.052], [4.03, 4.167, 8.103], [0.536, 8.133, 8.389], [8.312, 5.377, 0.383], [8.185, 9.733, 1.688], [2.164, 7.277, 6.179], [6.79, 9.932, 4.326], [2.279, 2.843, 4.36], [3.788, 8.998, 10.375], [10.238, 9.104, 10.715], [5.126, 3.323, 5.017], [3.455, 5.074, 5.548], [9.988, 0.765, 5.558], [1.663, 8.185, 0.22], [3.775, 4.465, 2.606], [9.369, 9.138, 5.289]], "O": [[0.799, 5.672, 2.825], [5.808, 2.061, 7.487], [6.719, 7.509, 10.926], [1.535, 3.311, 9.225], [2.517, 2.398, 1.608], [5.412, 9.814, 2.091], [6.949, 1.48, 0.138], [3.609, 6.559, 1.038], [3.318, 1.617, 8.38], [2.74, 0.193, 3.597], [6.279, 7.733, 8.247], [5.178, 2.359, 1.612], [7.961, 1.095, 8.736], [10.555, 3.729, 1.098], [6.919, 0.885, 2.753], [0.542, 1.106, 2.391], [4.188, 0.337, 6.217], [7.405, 10.216, 6.895]], "Si": [[7.659, 9.226, 5.555], [2.175, 0.846, 2.23], [10.274, 10.284, 6.318], [3.145, 3.064, 9.11], [8.919, 3.816, 0.731], [0.11, 8.222, 0.846], [7.31, 7.982, 9.499], [6.194, 6.983, 6.73], [10.273, 6.959, 8.357], [4.699, 0.873, 7.719], [6.812, 2.122, 1.672], [9.502, 6.199, 10.53], [0.839, 8.13, 6.65], [8.154, 10.527, 8.348], [4.391, 5.109, 9.61], [2.254, 9.783, 10.767], [6.894, 10.191, 2.64], [3.187, 7.491, 10.799], [9.291, 7.335, 5.366], [3.617, 3.825, 4.263], [10.596, 6.775, 2.72], [3.538, 6.776, 5.315], [4.394, 6.098, 2.408], [11.011, 9.562, 9.168], [6.664, 5.908, 0.406], [8.802, 9.949, 0.13], [8.377, 1.541, 10.289], [9.763, 2.385, 6.044], [4.789, 4.361, 6.435], [3.872, 3.304, 1.332]]}}, "run_times": ["melt and quench on the learned potential PET-MAD-S 1.6 (with VASP's single points, to correct its pressure), 6 runs (98 to 100 atoms): 6,746 to 7,704 s each on 4 vCPUs (AMD EPYC).", "r²SCAN+rVV10 relaxation in VASP, 6 runs (98 to 100 atoms): 298 to 1,085 s each on 16 vCPUs (AMD EPYC, Intel Xeon).", "r²SCAN response to a field in VASP, 4 runs (98 to 100 atoms): 1,484 to 2,953 s each on 16 vCPUs (AMD EPYC, Intel Xeon).", "r²SCAN+rVV10 force constants in VASP, 4 runs (98 to 100 atoms): 539 to 1,077 s each on 16 vCPUs (AMD EPYC).", "r²SCAN+rVV10 elastic constants in VASP, 6 runs (98 to 100 atoms): 938 to 1,496 s each on 16 vCPUs (AMD EPYC).", "HSE06 levels in VASP, 4 runs (98 to 100 atoms): 151 to 305 s each on 16 vCPUs (AMD EPYC, Intel Xeon).", "r²SCAN optical spectrum in VASP, 4 runs (98 to 100 atoms): 775 to 886 s each on 16 vCPUs (AMD EPYC).", "r²SCAN response to a field in VASP (again, by damped steps, as the Born charges had missed their sum rule) (100 atoms): 3,096 s on 16 vCPUs (AMD EPYC)."]}